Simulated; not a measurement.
{"formula": "YZr5", "space_group": "P-62m", "property": "relaxed structure and formation energy", "method": {"name": "r²SCAN", "program": "dft", "known_error": "On alloys and other crystals with few anions or none in our tests, it missed measured formation enthalpies by 0.05 eV per atom and volumes by 1.5% on average. Its competing phases and elements may have used any of our builds. Put on one zero, their energies agreed within 0.13 meV per atom in nine of ten, but about one magnetic run in fifty ended in another state."}, "notes": ["A learned potential took the relaxation's first steps, and DFT finished it. No distortion of lower symmetry was looked for, except any that an order of spins or orbitals brings, so the crystal may be unstable against one.", "The hull is built from a list of measured and predicted phases of these elements, in the same method. Most of those were relaxed by a learned potential and then loosely by DFT, which in a few left the potential's cell as it was.", "In our tests the cohesive energies of 22 transition metals missed by 0.4 eV per atom on average, and a compound carries its elements' errors in proportion.", "The states at the Fermi level are averaged over about 0.1 eV.", "A label such as Zr1 counts that element's sites, in the structure's order.", "The formation energy is relative to hcp Y (ferromagnetic in r²SCAN, unlike the real metal; the moments lower that metal by about 40 meV per Y atom) and ω-Zr (lower in r²SCAN than its usual form).", "Our list of phases has no other structure of this formula, so none was compared."], "structure": {"cell": {"a": 5.74, "c": 5.19}, "sites": [["Y", "1a", 0, 0, 0], ["Zr", "2c", "1/3", "2/3", 0], ["Zr", "3g", 0.3519, 0, 0.5]], "relaxed_in": "r²SCAN", "before_relaxation": {"source": "a calculated one from the Open Quantum Materials Database", "space_group": "P-62m", "cell": {"a": 5.7, "c": 5.2}, "sites": [["Y", "1a", 0, 0, 0], ["Zr", "2c", "1/3", "2/3", 0], ["Zr", "3g", 0.3506, 0, 0.5]]}}, "values": {"formation_energy_eV_per_atom": 0.048, "energy_above_hull_meV_per_atom": 48, "cohesive_energy_eV_per_atom": 5.38, "band_gap_eV": 0.0, "states_at_fermi_level_per_eV_per_atom": 0.69, "unenhanced_sommerfeld_coefficient_mJ_per_K2_per_mol_of_atoms": 1.63, "density_g_per_cm3": 6.11, "volume_Å3_per_atom": 24.68, "magnetic_order": "none", "dimensions_of_bonding": 3, "is_polar": false, "nearest_neighbours_Å": {"Zr–Zr": 3.19, "Y–Zr": 3.29}, "neighbours": {"Y": "12 Zr (6 at 3.29 and 6 at 3.31 Å) [anticuboctahedron]", "Zr1": "9 Zr (6 at 3.19 and 3 at 3.31 Å) and 3 Y at 3.31 Å [anticuboctahedron]", "Zr2": "10 Zr (4 at 3.19, 4 at 3.23 and 2 at 3.50 Å) and 2 Y at 3.29 Å [anticuboctahedron]"}, "lowest_mixture_of_other_formulas": [{"formula": "Zr", "share_of_atoms": 0.833}, {"formula": "Y", "share_of_atoms": 0.167}], "energy_above_that_mixture_meV_per_atom": 48}, "notes_on_the_results": {"notes": ["The relaxed crystal is itself among the listed phases, one from OQMD.", "No lower state came from starting with parallel spins."]}, "run_times": {"relaxation_and_ground_state": ["The learned potential PET-MAD, first guess at the structure, which DFT may not use (6 atoms): 12 s on 4 vCPUs (Intel Xeon).", "r²SCAN single point, 5 runs (6 atoms): from 7 s (252 k-points, light settings) to 12 s (810 k-points) on 4 vCPUs (AMD EPYC), summing to 51 s.", "r²SCAN relaxation (6 atoms, 7×7×7 k-mesh, 4 steps): 14 s on 4 vCPUs (AMD EPYC).", "r²SCAN relaxation (6 atoms, 810 k-points, 4 steps): 10 s on 16 vCPUs (AMD EPYC).", "r²SCAN single point with band energies (6 atoms, 392 k-points, bands at 147 k-points): 18 s on 4 vCPUs (AMD EPYC).", "Together these used 9.0 vCPU-minutes."]}}